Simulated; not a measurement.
{"formula": "Ba5Fe4S11", "space_group": "Pmn2_1", "property": "surface energy and band edges", "of": {"face": "(1 0 0)", "termination": "S, with Ba at 0.09 Å and BaS at 0.45 Å beneath it as cut"}, "method": {"name": "r²SCAN+rVV10 on a slab, with HSE06 for the band edges that are marked so", "program": "dft", "known_error": "Magnets with a gap are untested, and on ten faces of other crystals ionisation energies were on average 0.8 eV too low in r²SCAN and 0.4 eV off in HSE06, and up to 1.7 and 1.1 too low."}, "notes": ["The slab was started in the crystal's magnetic order, and no other was tried at the face.", "The band edges are the crystal's own, and leave out the face's states in the gap.", "The moments are sizes, for each element's outermost atoms, however deep those lie. Each is within a sphere whose radius is about 0.4 of its atom's shortest bond, so a change in that bond at the face changes the value by that alone.", "The cut breaks 18.7 Ba–S (3.12 to 3.57 Å) bonds per nm², for the two new faces together.", "The slab's atoms weren't shaken in DFT, so any distortion that orders the orbitals at the face may have been missed. In our tests with a U on six faces whose ions have a choice of orbitals, shaking lowered two surface energies, by 12 and 23%.", "The slab is bare and stoichiometric. A learned potential (PET-OMat) chose its cut and starting positions, from which r²SCAN+rVV10 relaxed it, with its middle held. A reconstruction may have been missed.", "The remaining notes are on the crystal's structure and ground state.", "Without a U, the gap in r²SCAN+rVV10 of a compound with moments on an open d shell can be several times too narrow.", "r²SCAN+rVV10 can choose the wrong magnetic order, or give one to a crystal that really has none."], "caution": "The crystal's structure or ground state is in some doubt; see the notes after the results.", "structure": {"cell": {"a": 16.023, "b": 7.24, "c": 8.852}, "sites": [["Ba", "2a", 0, 0.0283, 0], ["Ba", "4b", 0.1729, 0.5253, 0.241], ["Ba", "4b", 0.196, 0.9792, 0.6231], ["Fe", "2a", 0, 0.0448, 0.3853], ["Fe", "2a", 0, 0.385, 0.546], ["Fe", "4b", 0.117, 0.523, 0.8508], ["S", "2a", 0, 0.0892, 0.6383], ["S", "2a", 0, 0.3389, 0.2976], ["S", "2a", 0, 0.5817, 0.9752], ["S", "4b", 0.1174, 0.9345, 0.2904], ["S", "4b", 0.1184, 0.5402, 0.5957], ["S", "4b", 0.1726, 0.2555, 0.9292], ["S", "4b", 0.2023, 0.7473, 0.9232]], "relaxed_in": "r²SCAN+rVV10", "starting_structure": "a measured one from the Crystallography Open Database", "slab": {"atoms": 160, "thickness_A": 32.0, "surface_cell": {"a": 8.85, "b": 14.48, "gamma": 90.0}}}, "values": {"surface_energy_J_per_m2": 0.61, "ionisation_energy_eV": 4.25, "electron_affinity_eV": 3.24, "ionisation_energy_hse06_eV": 4.76, "electron_affinity_hse06_eV": 2.71, "gap_at_face_eV": 0.9, "filled_surface_states_above_valence_top_eV": 0.12, "tensile_surface_stress_averaged_over_directions_N_per_m": 0.2, "outer_atoms_move_out_from_slab_middle_A": {"S": -0.16}, "moment_within_spheres_of_topmost_atoms_μB": {"Fe": 3.48}, "their_moment_within_spheres_in_the_crystal_μB": {"Fe": 3.46}}, "ground_state": {"method": "r²SCAN+rVV10", "program": "dft", "energy_above_hull_meV_per_atom": 0, "magnetic_order": "antiferromagnetic"}, "notes_on_the_results": {"notes": ["Another cut of this face gives 0.62 J/m².", "The remaining notes are on the crystal's structure and ground state.", "A non-collinear magnetic order, of which none was calculated, is likely to be lower.", "In its magnetic order, a distortion shifts atoms by up to 0.03 Å, which is averaged out in the structure that is given."]}, "run_times": {"this_property": ["The learned potential PET-OMat, first guess at the structure, which DFT may not use (80 atoms): 20 s on 4 vCPUs (AMD EPYC).", "The learned potential PET-OMat, screening and relaxations of candidate slabs, 6 runs: from 9 s (at most 96 atoms) to 13 min (at most 200 atoms, 8 faces) on 16 vCPUs, summing to 24 min.", "r²SCAN+rVV10 relaxation in a fixed cell, 2 runs (80 atoms, 4 k-points, spin-polarised, cell with vacuum): 1.7 min (7 steps) and 1.7 min (6 steps) on 16 vCPUs (AMD EPYC).", "r²SCAN+rVV10 relaxation in a fixed cell, 3 runs (160 atoms, spin-polarised, cell with vacuum): from 3.6 min (6 k-points, 5 steps) to 4.4 min (6 k-points, 7 steps) on 32 vCPUs (AMD EPYC), summing to 12 min.", "r²SCAN+rVV10 single point, 11 runs (spin-polarised): from 59 s (80 atoms, 4 k-points, cell with vacuum) to 7.6 min (160 atoms, 4 k-points, cell with vacuum) on 16 vCPUs (AMD EPYC), summing to 31 min.", "r²SCAN+rVV10 single point, 3 runs (240 atoms, spin-polarised, cell with vacuum): from 6.3 min (3 k-points) to 10 min (4 k-points) on 32 vCPUs, summing to 24 min.", "r²SCAN+rVV10 single point with band energies, 3 runs (spin-polarised): from 63 s (80 atoms, 9 k-points, bands at 1 k-point) to 19 min (160 atoms, 8 k-points, bands at 14 k-points, cell with vacuum) on 16 vCPUs (AMD EPYC), summing to 39 min.", "HSE06 single point (80 atoms, 2 k-points, spin-polarised): 1.9 min on 32 vCPUs (AMD EPYC).", "HSE06 single point, 2 runs (80 atoms, 4 k-points, spin-polarised, cell with vacuum): 16 to 17 min each on 16 vCPUs (AMD EPYC).", "r²SCAN+rVV10 single point, out of memory, 3 runs (240 atoms, spin-polarised, cell with vacuum): from 22 s to 24 s (both of those: 16 k-points) on 16 vCPUs, summing to 68 s.", "Together these used 55 vCPU-hours.", "These runs were for 6 cuts of its faces together."]}}